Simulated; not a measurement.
{"formula": "Y2ScSn2", "space_group": "P4/mbm", "property": "magnetic moments under pressure", "method": {"name": "r²SCAN, from cells of slightly less and more volume with the shape and atoms relaxed, at 0 K", "program": "dft", "known_error": "In our tests of r²SCAN on three strongly magnetic metals, the net moment's fall with pressure was within 12% of the measured one in two of them, but three times too small in YFe₂, and in 29 crystals whose d ln m/d ln V was 1 or more, another meta-GGA found no magnetic order in half, and typically differed by a factor of two in the rest."}, "notes": ["The values leave out spin–orbit coupling."], "caution": "The crystal's structure or ground state is in some doubt; see the notes after the results.", "structure": {"cell": {"a": 7.75, "c": 4.481}, "sites": [["Y", "4g", 0.1709, 0.6709, 0], ["Sc", "2b", 0, 0, 0.5], ["Sn", "4h", 0.3653, 0.8653, 0.5]], "relaxed_in": "r²SCAN", "starting_structure": "a calculated one from the Alexandria database"}, "values": {"log_moment_slope_with_log_volume": 2.71, "hydrostatic_bulk_modulus_GPa": 70.9}, "ground_state": {"method": "r²SCAN", "program": "dft", "energy_above_hull_meV_per_atom": 61, "magnetic_order": "ferromagnetic", "kind_of_order_is_decided_in_this_method": false}, "notes_on_the_results": {"notes": ["With 2% less and more volume (steps of 0.02 in ln V), and the shape and atoms relaxed, in the same magnetic order, the pressure changes by +1.48 and −1.36 GPa, which is a bulk modulus of 70.9 GPa. Each 1% of volume changes a by 0.32% and c by 0.36%.", "The integral of the spin density's size, which is 0.07 μB per atom, changes by −5.35% when squeezed and by +5.50% when stretched, so d ln m/d ln V is 2.71. The net moment changes by −0.018 and +0.018 μB per formula unit.", "The remaining notes are on the crystal's structure and ground state.", "The magnetic order is undecided, since the lowest states are too close to rank with confidence. DFT often gives a metal weak moments that the real one lacks, so this one's may not be real."]}, "run_times": {"this_property": ["r²SCAN relaxation in a fixed cell, 5 runs (10 atoms, 350 k-points, spin-polarised): from 20 s (1 step) to 49 s (3 steps) on 16 vCPUs, summing to 2.6 min."]}}